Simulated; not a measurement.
{"formula": "Mg4Ag5Au", "space_group": "C2/m", "property": "relaxed structure and formation energy", "method": {"name": "r²SCAN", "program": "dft", "known_error": "On alloys and other crystals with few anions or none in our tests, it missed measured formation enthalpies by 0.05 eV per atom and volumes by 1.5% on average. Its competing phases and elements may have used any of our builds. Put on one zero, their energies agreed within 0.13 meV per atom in nine of ten, but about one magnetic run in fifty ended in another state."}, "notes": ["A learned potential took the relaxation's first steps, and DFT finished it. No distortion of lower symmetry was looked for, except any that an order of spins or orbitals brings, so the crystal may be unstable against one.", "The values with spin–orbit coupling rest on a further run, with no atom moved. All the others leave it out.", "The hull is built from a list of measured and predicted phases of these elements, in the same method. Most of those were relaxed by a learned potential and then loosely by DFT, which in a few left the potential's cell as it was.", "In our tests the cohesive energies of 22 transition metals missed by 0.4 eV per atom on average, and a compound carries its elements' errors in proportion.", "The states at the Fermi level are averaged over about 0.1 eV.", "A label such as Mg1 counts that element's sites, in the structure's order.", "The formation energy is relative to hcp Mg, fcc Ag and fcc Au.", "Our list of phases has no other structure of this formula, so none was compared."], "structure": {"cell": {"a": 14.02, "b": 4.606, "c": 5.719, "beta": 106.37}, "sites": [["Mg", "4i", 0.1947, 0, 0.7962], ["Mg", "4i", 0.405, 0, 0.6095], ["Ag", "2a", 0, 0, 0], ["Ag", "4i", 0.2046, 0, 0.3027], ["Ag", "4i", 0.3951, 0, 0.094], ["Au", "2c", 0, 0, 0.5]], "relaxed_in": "r²SCAN", "before_relaxation": {"source": "a calculated one from the Alexandria database", "space_group": "C2/m", "cell": {"a": 14.404, "b": 4.627, "c": 5.733, "beta": 107.58}, "sites": [["Mg", "4i", 0.1945, 0, 0.794], ["Mg", "4i", 0.4063, 0, 0.6166], ["Ag", "2a", 0, 0, 0], ["Ag", "4i", 0.2062, 0, 0.3027], ["Ag", "4i", 0.3936, 0, 0.0994], ["Au", "2c", 0, 0, 0.5]]}}, "values": {"formation_energy_eV_per_atom": -0.236, "energy_above_hull_meV_per_atom": 31, "cohesive_energy_eV_per_atom": 2.7, "band_gap_eV": 0.0, "states_at_fermi_level_per_eV_per_atom": 0.27, "unenhanced_sommerfeld_coefficient_mJ_per_K2_per_mol_of_atoms": 0.64, "density_g_per_cm3": 7.81, "volume_Å3_per_atom": 17.72, "magnetic_order": "none", "formation_energy_with_spin_orbit_eV_per_atom": -0.239, "band_gap_with_spin_orbit_eV": 0.0, "states_at_fermi_level_with_spin_orbit_per_eV_per_atom": 0.27, "dimensions_of_bonding": 3, "is_polar": false, "nearest_neighbours_Å": {"Mg–Ag": 2.78, "Mg–Au": 2.78, "Ag–Au": 2.86}, "neighbours": {"Mg1": "1 Au at 2.78 Å, 8 Ag (7 at 2.78 to 2.86 and 1 at 3.26 Å) and 5 Mg (2 at 3.29, 2 at 3.33 and 1 at 3.41 Å)", "Mg2": "8 Ag at 2.81 to 3.22 Å, 2 Au at 2.82 Å and 3 Mg (1 at 3.25 and 2 at 3.29 Å)", "Ag1": "2 Au at 2.86 Å, 6 Ag (4 at 2.86 and 2 at 2.90 Å) and 6 Mg (4 at 3.22 and 2 at 3.26 Å)", "Ag2": "7 Mg (2 at 2.84, 3 at 2.86 and 2 at 2.89 Å) and 6 Ag (1 at 2.90, 3 at 3.22 and 2 at 3.26 Å)", "Ag3": "6 Mg at 2.78 to 2.91 Å, 5 Ag (2 at 2.86, 1 at 3.22 and 2 at 3.26 Å) and 2 Au at 3.31 Å", "Au": "6 Mg (2 at 2.78 and 4 at 2.82 Å) and 8 Ag (2 at 2.86, 4 at 3.31 and 2 at 3.37 Å)"}, "lowest_mixture_of_other_formulas": [{"formula": "Mg3Ag2Au", "space_group": "P-3m1", "share_of_atoms": 0.6, "formation_energy_eV_per_atom": -0.359, "structure_is_from": "Alexandria"}, {"formula": "MgAg3", "space_group": "Cmcm", "share_of_atoms": 0.4, "formation_energy_eV_per_atom": -0.13, "structure_is_by_analogy": true}], "energy_above_that_mixture_meV_per_atom": 31}, "notes_on_the_results": {"notes": ["No lower state came from starting with parallel spins."]}, "run_times": {"relaxation_and_ground_state": ["The learned potential PET-MAD, first guess at the structure, which DFT may not use (10 atoms): 11 s on 4 vCPUs (AMD EPYC).", "r²SCAN single point, 2 runs (10 atoms): 13 s (60 k-points, spin-polarised) and 14 s (200 k-points, light settings) on 4 vCPUs (AMD EPYC).", "r²SCAN single point, 3 runs (10 atoms): from 8 s (200 k-points, spin-polarised, light settings) to 14 s (576 k-points) on 16 vCPUs (AMD EPYC), summing to 31 s.", "r²SCAN relaxation (10 atoms, 243 k-points, 4 steps): 11 s on 16 vCPUs (AMD EPYC).", "r²SCAN single point with band energies (10 atoms, 280 k-points, bands at 372 k-points): 20 s on 16 vCPUs (AMD EPYC).", "r²SCAN single point with density of states (10 atoms, 135 k-points, 1,080-point k-mesh for the density of states): 9 s on 16 vCPUs (AMD EPYC).", "r²SCAN+SOC single point with density of states (10 atoms, 135 k-points, 1,080-point k-mesh for the density of states): 39 s on 16 vCPUs (AMD EPYC).", "Together these used 32 vCPU-minutes."]}}